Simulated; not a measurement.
{"material": "amorphous Si₈₆Ta₁₄ oxynitride with 22% N", "family": "silicate, aluminate and oxynitride glasses", "design": {"Al": 0, "Mg": 0, "Sr": 0, "La": 0, "Y": 0, "Sc": 0, "Ta": 14, "Ti": 0, "nitrogen": 22}, "nominal_atomic_percent": {"Si": 30.02, "Ta": 4.89, "O": 50.77, "N": 14.32}, "method": "A learned potential (a NEP fitted to r²SCAN) cooled 16 melts of about 402 atoms from 4112 K at 7 K/ps in LAMMPS. Anions were kept from pairing in the melts, and any percentage of N in the name is of the anions. The densities and neighbours are the potential's, at 300 K, over the 16 that stayed amorphous. The mean coordination counts the anions around a cation, which lie within 2.1 Å of Si and 2.6 Å of Ta, or 0.1 Å more for nitrogen. The neighbours are counted in the same way. The rest are means over small cells, which the potential quenched faster. r²SCAN in the DFT code relaxed the atoms without spin, in a cell whose volume the potential had set, and HSE06 was run on the result. A gap lies between a cell's highest filled and lowest empty levels at Γ, so tail and defect states count. The formation energy is from the elements' crystals and O₂ and N₂ molecules, with no correction. The quench is many orders of magnitude faster than any real melt's, and the glass has no hydrogen or pores, so a deposited film may be denser or lighter. This composition may crystallise, unmix or lose nitrogen when it is really melted.", "check_against_measurements": {"summary": "This method's density was compared with 56 measurements on bulk silicate, aluminate and oxynitride glasses, of which 23 were new after the potential's last refit. It was 4% low on average and 11% low at worst, in the only glass with Ta, and a change between two glasses was off by 3.7% (root mean square). Only one glass had Ti, and every one with nitrogen also had Mg, Sr, Sc, Y or La. The number density is the same quantity over the known mean mass, so it has the same errors. No deposited film was compared, and nor was any gap, formation energy or coordination number.", "properties": {"density": {"bar": "met", "least_change_taken_as_resolved": "8%"}, "number density": {"bar": "met", "least_change_taken_as_resolved": "8%"}}}, "density_g_per_cm3": {"mean": 3.204, "standard_error": 0.015}, "atoms_per_nm3": {"mean": 70.437, "standard_error": 0.298}, "mean_coordination": {"mean": 4.116, "standard_error": 0.006}, "formation_energy_ev_per_atom": {"mean": -2.405, "standard_error": 0.012}, "r2scan_gap_ev": {"mean": 2.602, "standard_error": 0.178}, "hse06_gap_ev": {"mean": 3.585, "standard_error": 0.179}, "each_glass_density_g_per_cm3": [3.17, 3.094, 3.217, 3.269, 3.243, 3.206, 3.204, 3.295, 3.095, 3.157, 3.244, 3.203, 3.285, 3.218, 3.201, 3.154], "neighbours": {"Si": {"O": {"number": 2.927, "distance_angstrom": 1.631}, "N": {"number": 1.071, "distance_angstrom": 1.733}}, "Ta": {"O": {"number": 3.051, "distance_angstrom": 1.957}, "N": {"number": 1.79, "distance_angstrom": 2.011}}}, "small_cells": {"asked": 6, "relaxed": 6, "with_hse06": 6, "whose_relaxation_ended_early": 0, "with_crystalline_order": 0}, "run_times": ["a learned potential's quench at 7 K/ps in LAMMPS, 4 melts to a run, 4 runs (398 to 404 atoms): 4,102 to 4,145 s each on 4 vCPUs (AMD EPYC).", "a learned potential's quench of 6 small cells in LAMMPS (83 atoms): 204 s on 4 vCPUs (AMD EPYC).", "r²SCAN relaxation, 6 runs (83 atoms): 41 to 138 s each on 16 vCPUs (Intel Xeon).", "r²SCAN single point, 6 runs (83 atoms): 7 to 20 s each on 16 vCPUs (Intel Xeon).", "HSE06 single point, 6 runs (83 atoms): 26 to 42 s each on 16 vCPUs (Intel Xeon)."]}